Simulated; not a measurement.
{"formula": "U2O2Te", "space_group": "I4/mmm", "property": "surface energy and work function", "of": {"face": "(1 0 3)", "termination": "O, with U at 0.61 Å beneath it as cut"}, "method": {"name": "r²SCAN on a slab", "program": "dft", "known_error": "In our r²SCAN tests on four faces of Fe and Ni, work functions were 0.25 to 1.0 eV too low, and Fe's mean surface energy matched measurement; other magnets' are untested."}, "notes": ["The slab was started in the crystal's magnetic order, and no other was tried at the face.", "Its f electrons can settle in other orbitals than the crystal's, which isn't checked directly. In our tests that moved a metal's surface energy by about 0.1 J/m², and made an oxide's far too high.", "The surface stress is rough: in our test on one face of a metal, it went from 0.8 to 1.9 N/m with the mesh and the thickness.", "The moments are sizes, for each element's outermost atoms, however deep those lie. Each is within a sphere whose radius is about 0.4 of its atom's shortest bond, so a change in that bond at the face changes the value by that alone.", "The cut breaks 11.4 U–Te (3.44 to 3.45 Å) and 5.7 U–O (2.35 Å) bonds per nm², for the two new faces together.", "The slab is bare and stoichiometric. A learned potential (PET-OMat) chose its cut and starting positions, from which r²SCAN relaxed it. A reconstruction may have been missed, and no other thickness was tried.", "The values leave out spin–orbit coupling.", "The remaining notes are on the crystal's structure and ground state.", "A partly filled 5f shell has several states in r²SCAN, and a calculation can end in one that is up to 0.1 eV per atom above the lowest, with another gap and another ranking of the magnetic orders. In our tests, r²SCAN's volumes for metals with moments on uranium ran from 4% too small to 7% too large.", "DFT can miss strong correlation in the 5f bands of uranium, so the real states at the Fermi level may be quite different.", "Without a U, r²SCAN can turn an insulating oxide or halide with moments into a metal.", "r²SCAN can give a metal moments that are too large, or that the real one lacks, and can choose the wrong order."], "caution": "The crystal's structure or ground state is in some doubt; see the notes after the results.", "values": {"surface_energy_J_per_m2": 0.68, "work_function_eV": 2.76, "tensile_surface_stress_averaged_over_directions_N_per_m": 1.2, "outer_atoms_move_out_from_slab_middle_A": {"O": -0.12}, "moment_within_spheres_of_topmost_atoms_μB": {"U": 2.21}, "their_moment_within_spheres_in_the_crystal_μB": {"U": 2.27}}, "structure": {"cell": {"a": 3.995, "c": 12.836}, "sites": [["U", "4e", 0, 0, 0.3471], ["O", "4d", 0, 0.5, 0.25], ["Te", "2a", 0, 0, 0]], "relaxed_in": "r²SCAN", "starting_structure": "a calculated one from the Materials Project", "slab": {"atoms": 40, "thickness_A": 11.7, "surface_cell": {"a": 7.99, "b": 9.01, "gamma": 77.2}}}, "ground_state": {"method": "r²SCAN", "program": "dft", "energy_above_hull_meV_per_atom": 0, "magnetic_order": "ferromagnetic", "kind_of_order_is_decided_in_this_method": false}, "notes_on_the_results": {"notes": ["The remaining notes are on the crystal's structure and ground state.", "The ground state's moments on uranium are the spins alone, without the orbital moments that spin–orbit coupling brings. The real moments on uranium, and their order, may be quite different, and in many such metals they vanish.", "The magnetic order is undecided, since the lowest states are too close to rank with confidence.", "Spin–orbit coupling takes the ground state's density of states at the Fermi level from 0.23 to 0.28 per eV per atom."]}, "run_times": {"this_property": ["The learned potential PET-OMat, first guess at the structure, which DFT may not use (20 atoms): 14 s on 4 vCPUs (AMD EPYC).", "The learned potential PET-OMat, screening and relaxations of candidate slabs, 4 runs: from 40 s (at most 96 atoms, 1 face) to 2.4 min (at most 96 atoms, 8 faces) on 16 vCPUs (AMD EPYC), summing to 6.7 min.", "r²SCAN relaxation in a fixed cell, 4 runs (40 atoms, spin-polarised, cell with vacuum): from 9.7 min (30 k-points, 8 steps) to 32 min (25 k-points, 11 steps) on 16 vCPUs (AMD EPYC), summing to 84 min.", "r²SCAN single point, 7 runs (spin-polarised): from 4.7 min (20 atoms, 504 k-points) to 16 min (40 atoms, 49 k-points, cell with vacuum) on 16 vCPUs (AMD EPYC), summing to 58 min.", "r²SCAN single point with band energies (40 atoms, 56 k-points, bands at 20 k-points, spin-polarised, cell with vacuum): 8.8 min on 16 vCPUs (AMD EPYC).", "Together these used 42 vCPU-hours.", "These runs were for 4 cuts of its faces together."]}}